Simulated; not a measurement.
{"series": "Wet etching by H₃PO₄, with 3 further water molecules: Zn(OH)(H₂O)₂ bound to a chalcogen", "what_changes": "the group that leaves", "about": "These values are gathered from the members' own records, and the series may have further members that aren't given here. A pair of members is compared in the methods that have both. The methods disagree on it if two put it in opposite orders, each by more than any stated margin, and it's otherwise too close to tell if one is within that margin. Signs are counted likewise. A percentage is null where the mean size is within the margin. Agreement between methods doesn't show that they're right.", "quantities": [{"quantity": "the free-energy barrier at 25 °C, in kJ/mol, as the largest rise from the separate reactants, their complex or an intermediate", "methods_and_checks": ["Each cluster is a free molecule, whose name gives the bond that breaks after a dash, or as atoms 1 and 2 of its SMILES, and one step's rate isn't a film's etch rate. The functionals' values are def2-TZVPD single points by PySCF 2.15.1, in SMD water unless another continuum is named, on B3LYP-D4's structures, which a learned potential proposed, and with B3LYP-D4's vibrations. Any CCSD(T) is Psi4 1.11's DLPNO, with MP2's correction to the basis limit and ωB97M-V's solvation. The separate reactants are the cluster alone, and the etchant with its waters, each at 1 mol/L but for water, which is pure. Every method's barrier is along the path whose top is the lowest found by ωB97M-V, though it may start from a minimum beside that path, and every method's highest free energy is on that same path, which needn't be the lowest by the other methods. These calculations missed their check against measurements. ωB97M-V's barriers are 13 kJ/mol (17%) off on average for molecules in water, and order 49 of 53 clearly different pairs rightly, but its differences are about as far off as the measured ones are large. Against films' etch rates it's 27 kJ/mol (30%) off for Si, Ge and their compounds, and 44 (54%) too low for metals' oxides. It orders only 24 of 35 clear pairs of films rightly, and wrongly makes nitride faster than silica in dilute HF, and Ge slower than Si in H₂O₂.", "A metal starts with at most four neighbours here, fewer than it has in many solids, and so may react far more easily than its film. Its levels include its uptake of water, which is taken to be fast, so they aren't like for like with a nonmetal's. It can take up only the case's own few waters, which it shares with any second metal, so it may still have too few."], "members": [{"member": "Zn(OH)(H₂O)₂–SH", "note": "Binding first.", "ωB97M-V": 55.5, "PBE0-D3(BJ)": 60.4, "r²SCAN-D4": 53.5, "LC-ωPBE-D3(BJ)": 58.9, "ωB97M-V in C-PCM": 53.0}, {"member": "Zn(OH)(H₂O)₂–SeH", "note": "Binding first.", "ωB97M-V": 47.1, "PBE0-D3(BJ)": 57.8, "r²SCAN-D4": 48.9, "LC-ωPBE-D3(BJ)": 55.0, "ωB97M-V in C-PCM": 46.7}, {"member": "Zn(OH)(H₂O)₂–TeH", "note": "Binding first.", "ωB97M-V": 44.8, "PBE0-D3(BJ)": 46.8, "r²SCAN-D4": 46.0, "LC-ωPBE-D3(BJ)": 45.0, "ωB97M-V in C-PCM": 51.2}], "agreement": {"margin": 4.0, "all methods": {"on_each_member's_sign": {"agree": 3, "disagree": 0}, "on_each_pair's_order": {"agree": 0, "disagree": 1, "too_close_to_tell": 2}}, "PBE0-D3(BJ) against ωB97M-V": {"on_each_member's_sign": {"agree": 3, "disagree": 0}, "on_each_pair's_order": {"agree": 1, "disagree": 0, "too_close_to_tell": 2}, "mean_difference": 5.87, "mean_absolute_difference_as_percent_of_the_mean_size": 11.9, "mean_absolute_difference_in_changes_between_members_as_percent_of_their_mean_size": 81.3}, "r²SCAN-D4 against ωB97M-V": {"on_each_member's_sign": {"agree": 3, "disagree": 0}, "on_each_pair's_order": {"agree": 2, "disagree": 0, "too_close_to_tell": 1}, "mean_difference": 0.333, "mean_absolute_difference_as_percent_of_the_mean_size": 3.4, "mean_absolute_difference_in_changes_between_members_as_percent_of_their_mean_size": 35.5}, "LC-ωPBE-D3(BJ) against ωB97M-V": {"on_each_member's_sign": {"agree": 3, "disagree": 0}, "on_each_pair's_order": {"agree": 1, "disagree": 0, "too_close_to_tell": 2}, "mean_difference": 3.83, "mean_absolute_difference_as_percent_of_the_mean_size": 7.8, "mean_absolute_difference_in_changes_between_members_as_percent_of_their_mean_size": 72.0}, "ωB97M-V in C-PCM against ωB97M-V": {"on_each_member's_sign": {"agree": 3, "disagree": 0}, "on_each_pair's_order": {"agree": 1, "disagree": 0, "too_close_to_tell": 2}, "mean_difference": 1.17, "mean_absolute_difference_as_percent_of_the_mean_size": 6.3, "mean_absolute_difference_in_changes_between_members_as_percent_of_their_mean_size": 83.2}}}, {"quantity": "the path's highest free energy above the separate reactants at 25 °C, in kJ/mol", "methods_and_checks": ["Each cluster is a free molecule, whose name gives the bond that breaks after a dash, or as atoms 1 and 2 of its SMILES, and one step's rate isn't a film's etch rate. The functionals' values are def2-TZVPD single points by PySCF 2.15.1, in SMD water unless another continuum is named, on B3LYP-D4's structures, which a learned potential proposed, and with B3LYP-D4's vibrations. Any CCSD(T) is Psi4 1.11's DLPNO, with MP2's correction to the basis limit and ωB97M-V's solvation. The separate reactants are the cluster alone, and the etchant with its waters, each at 1 mol/L but for water, which is pure. Every method's barrier is along the path whose top is the lowest found by ωB97M-V, though it may start from a minimum beside that path, and every method's highest free energy is on that same path, which needn't be the lowest by the other methods. These calculations missed their check against measurements. ωB97M-V's barriers are 13 kJ/mol (17%) off on average for molecules in water, and order 49 of 53 clearly different pairs rightly, but its differences are about as far off as the measured ones are large. Against films' etch rates it's 27 kJ/mol (30%) off for Si, Ge and their compounds, and 44 (54%) too low for metals' oxides. It orders only 24 of 35 clear pairs of films rightly, and wrongly makes nitride faster than silica in dilute HF, and Ge slower than Si in H₂O₂.", "A metal starts with at most four neighbours here, fewer than it has in many solids, and so may react far more easily than its film. Its levels include its uptake of water, which is taken to be fast, so they aren't like for like with a nonmetal's. It can take up only the case's own few waters, which it shares with any second metal, so it may still have too few."], "members": [{"member": "Zn(OH)(H₂O)₂–SH", "ωB97M-V": -0.2, "PBE0-D3(BJ)": -6.9, "r²SCAN-D4": -11.4, "LC-ωPBE-D3(BJ)": -0.1, "ωB97M-V in C-PCM": -13.8}, {"member": "Zn(OH)(H₂O)₂–SeH", "ωB97M-V": -6.4, "PBE0-D3(BJ)": -6.9, "r²SCAN-D4": -12.7, "LC-ωPBE-D3(BJ)": -0.9, "ωB97M-V in C-PCM": -16.9}, {"member": "Zn(OH)(H₂O)₂–TeH", "ωB97M-V": -9.7, "PBE0-D3(BJ)": -16.3, "r²SCAN-D4": -15.4, "LC-ωPBE-D3(BJ)": -10.9, "ωB97M-V in C-PCM": -10.9}], "agreement": {"margin": 4.0, "all methods": {"on_each_member's_sign": {"agree": 1, "disagree": 0, "too_close_to_tell": 2}, "on_each_pair's_order": {"agree": 0, "disagree": 1, "too_close_to_tell": 2}}, "PBE0-D3(BJ) against ωB97M-V": {"on_each_member's_sign": {"agree": 2, "disagree": 0, "too_close_to_tell": 1}, "on_each_pair's_order": {"agree": 1, "disagree": 0, "too_close_to_tell": 2}, "mean_difference": -4.6, "mean_absolute_difference_as_percent_of_the_mean_size": 84.7, "mean_absolute_difference_in_changes_between_members_as_percent_of_their_mean_size": 65.3}, "r²SCAN-D4 against ωB97M-V": {"on_each_member's_sign": {"agree": 2, "disagree": 0, "too_close_to_tell": 1}, "on_each_pair's_order": {"agree": 0, "disagree": 0, "too_close_to_tell": 3}, "mean_difference": -7.73, "mean_absolute_difference_as_percent_of_the_mean_size": 142.3, "mean_absolute_difference_in_changes_between_members_as_percent_of_their_mean_size": 57.9}, "LC-ωPBE-D3(BJ) against ωB97M-V": {"on_each_member's_sign": {"agree": 1, "disagree": 0, "too_close_to_tell": 2}, "on_each_pair's_order": {"agree": 1, "disagree": 0, "too_close_to_tell": 2}, "mean_difference": 1.47, "mean_absolute_difference_as_percent_of_the_mean_size": 41.7, "mean_absolute_difference_in_changes_between_members_as_percent_of_their_mean_size": 70.5}, "ωB97M-V in C-PCM against ωB97M-V": {"on_each_member's_sign": {"agree": 2, "disagree": 0, "too_close_to_tell": 1}, "on_each_pair's_order": {"agree": 0, "disagree": 0, "too_close_to_tell": 3}, "mean_difference": -8.43, "mean_absolute_difference_as_percent_of_the_mean_size": 155.2, "mean_absolute_difference_in_changes_between_members_as_percent_of_their_mean_size": 130.5}}}, {"quantity": "the free energy of the whole reaction with the neutral reagent, between separate molecules with no explicit water at 25 °C, in kJ/mol", "methods_and_checks": ["Each cluster is a free molecule, whose name gives the bond that breaks after a dash, or as atoms 1 and 2 of its SMILES, and one step's rate isn't a film's etch rate. The functionals' values are def2-TZVPD single points by PySCF 2.15.1, in SMD water unless another continuum is named, on B3LYP-D4's structures, which a learned potential proposed, and with B3LYP-D4's vibrations. Any CCSD(T) is Psi4 1.11's DLPNO, with MP2's correction to the basis limit and ωB97M-V's solvation. The separate reactants are the cluster alone, and the etchant with its waters, each at 1 mol/L but for water, which is pure.", "Against eight measured equilibria, ωB97M-V's net reactions are 28 kJ/mol (109%) too favourable for the four in which HF replaces a borate's OH, and 6 (47%) off on average for the rest."], "members": [{"member": "Zn(OH)(H₂O)₂–SH", "note": "The form of O=P(O)(O)[O][Zn]([OH])(<-[OH2])<-[OH2] that is used has O(P) and OH₂(Zn) in place of the named form's OH(P) and OH(Zn), since none was found that is clearly lower by ωB97M-V.", "ωB97M-V": -22.7, "PBE0-D3(BJ)": -21.2, "r²SCAN-D4": -22.9, "LC-ωPBE-D3(BJ)": -27.0, "CCSD(T)": -22.3, "ωB97M-V in C-PCM": -4.9}, {"member": "Zn(OH)(H₂O)₂–SeH", "note": "The form of O=P(O)(O)[O][Zn]([OH])(<-[OH2])<-[OH2] that is used has O(P) and OH₂(Zn) in place of the named form's OH(P) and OH(Zn), since none was found that is clearly lower by ωB97M-V.", "ωB97M-V": -8.6, "PBE0-D3(BJ)": -6.0, "r²SCAN-D4": -9.5, "LC-ωPBE-D3(BJ)": -11.6, "CCSD(T)": -7.6, "ωB97M-V in C-PCM": 11.9}, {"member": "Zn(OH)(H₂O)₂–TeH", "note": "The form of O=P(O)(O)[O][Zn]([OH])(<-[OH2])<-[OH2] that is used has O(P) and OH₂(Zn) in place of the named form's OH(P) and OH(Zn), since none was found that is clearly lower by ωB97M-V.", "ωB97M-V": -1.7, "PBE0-D3(BJ)": 2.4, "r²SCAN-D4": -2.6, "LC-ωPBE-D3(BJ)": -4.1, "CCSD(T)": -0.4, "ωB97M-V in C-PCM": 21.0}], "agreement": {"margin": 4.0, "all methods": {"on_each_member's_sign": {"agree": 1, "disagree": 2}, "on_each_pair's_order": {"agree": 3, "disagree": 0}}, "PBE0-D3(BJ) against ωB97M-V": {"on_each_member's_sign": {"agree": 2, "disagree": 0, "too_close_to_tell": 1}, "on_each_pair's_order": {"agree": 3, "disagree": 0}, "mean_difference": 2.73, "mean_absolute_difference_as_percent_of_the_mean_size": 24.8, "mean_absolute_difference_in_changes_between_members_as_percent_of_their_mean_size": 12.4}, "r²SCAN-D4 against ωB97M-V": {"on_each_member's_sign": {"agree": 2, "disagree": 0, "too_close_to_tell": 1}, "on_each_pair's_order": {"agree": 3, "disagree": 0}, "mean_difference": -0.667, "mean_absolute_difference_as_percent_of_the_mean_size": 6.1, "mean_absolute_difference_in_changes_between_members_as_percent_of_their_mean_size": 3.3}, "LC-ωPBE-D3(BJ) against ωB97M-V": {"on_each_member's_sign": {"agree": 2, "disagree": 0, "too_close_to_tell": 1}, "on_each_pair's_order": {"agree": 3, "disagree": 0}, "mean_difference": -3.23, "mean_absolute_difference_as_percent_of_the_mean_size": 29.4, "mean_absolute_difference_in_changes_between_members_as_percent_of_their_mean_size": 9.0}, "CCSD(T) against ωB97M-V": {"on_each_member's_sign": {"agree": 2, "disagree": 0, "too_close_to_tell": 1}, "on_each_pair's_order": {"agree": 3, "disagree": 0}, "mean_difference": 0.9, "mean_absolute_difference_as_percent_of_the_mean_size": 8.2, "mean_absolute_difference_in_changes_between_members_as_percent_of_their_mean_size": 4.3}, "ωB97M-V in C-PCM against ωB97M-V": {"on_each_member's_sign": {"agree": 1, "disagree": 1, "too_close_to_tell": 1}, "on_each_pair's_order": {"agree": 3, "disagree": 0}, "mean_difference": 20.3, "mean_absolute_difference_as_percent_of_the_mean_size": 184.8, "mean_absolute_difference_in_changes_between_members_as_percent_of_their_mean_size": 23.3}}}]}